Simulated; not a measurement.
{"step": "Rh(C2H4)2(acac)* + O* → Rh(CH3C(O)CHC(CH2)O)(C2H4)2* + OH*", "abbreviations": {"acac": "acetylacetonate, C5H7O2"}, "face": "Rh(211)", "about": "Part of a network of reactions for the thermal atomic layer deposition of Rh on itself. The slab was cut from the crystal at rev-vdW-DF2's lattice (a = 3.811 Å), and is 8.4 Å thick, with its lowest 50% of atoms held. It has (111) terraces three atoms wide, between (100) steps. In rev-vdW-DF2's tests of this slab with Cl, CO and an adatom, a finer k-mesh than the energies' moved an energy of adsorption by up to 0.02 eV (1.3%), a wider cell (where the site was the same) by 0.006 eV (0.4%), and more held layers by 0.03 eV (1.7%), where the percentages are of those energies' mean size. The clean slab has no moment in rev-vdW-DF2, but r²SCAN+rVV10 has a magnetic state that is 2 meV an atom lower, which isn't used.", "method": "Plane-wave PAW DFT in our DFT code. rev-vdW-DF2 made the structures and vibrations, from starts that learned potentials proposed, and r²SCAN+rVV10, optB88-vdW and RPBE are single points on those structures. optB88-vdW is close kin to rev-vdW-DF2, so their agreement shows little, and RPBE has no dispersion, so it binds large fragments too weakly. A star marks what is adsorbed. Each fragment is alone in its cell on a clean face, where a film that grows is crowded and rough. Energies are electronic, with no zero-point energy unless they say so. The slab is Rh120, with its lowest 60 atoms held, in a cell of 1.78 nm² by 27.5 Å, with a dipole correction. Its k-mesh is 2×2 shifted for structures and 2×2 shifted for energies, which are extrapolated from a Gaussian smearing of 0.2 eV. Each energy had a search for lower electronic states. rev-vdW-DF2's also tested for a magnet, and the other methods have spin only where it found one. Wavenumbers are with the slab held still, so by the reduced mass the stretch of a bond to one of its atoms is too low, by up to about half where that atom is much the lighter. Reactants and products are each at their lowest found, and apart, from runs that aren't among those timed here. For a metal complex that any cycle doses, a whole silane, H2, O2, O3 and N2O, that is only among the forms in which it lands from the gas. Atoms count as bonded within 1.22 times the sum of their covalent radii plus 0.1 Å, and hollows of different stacking aren't told apart.", "search": "The learned potential PET-MAD began 18 scans and 40 guesses with the bonds half made, and refined the lowest, which it also tried at 24 other places. Another learned potential climbed from 32 copies of the lowest tops. DFT tried 4 of the lowest paths, and a lower one may exist. Moves between sites and conformers are taken to be faster than the step. One calculator jumped between all these structures, which is the likely cause of any warning on its trajectory's energy.", "known_errors": ["Against 15 barriers of small molecules on Ru, Rh, Ir and NiAl, derived from measurements (three are those of functionals that match molecular beams, one of them RPBE), the mean absolute error was 0.41 eV (46% of the mean size) in rev-vdW-DF2, 0.50 (55%) in r²SCAN+rVV10, 0.35 (39%) in optB88-vdW and 0.16 (18%) in RPBE. On average rev-vdW-DF2 put the 7 from the gas 0.56 eV (77%) too low, the 5 splittings on the surface 0.29 eV (31%) too low and the 3 recombinations 0.28 eV (22%) too high. In rev-vdW-DF2, 29 differences between them of over 0.2 eV (0.87 on average) were 58% off, and 86% had the right sign. So rev-vdW-DF2 missed our pass mark (0.2 eV and 25%, with differences under 50% off and 85% right in sign). RPBE met it. Trends between faces are barely tested. No measured case had a halogen, a precursor or a large ligand, or was on Mo or a silicide.", "In all 26 whole reactions that were checked against tabulated enthalpies (of metal halides, carbonyls and RuO₄), all four methods put the way from the gaseous precursor to the film too far uphill, by a mean 1.6 to 1.9 eV a molecule (47% to 57% of the mean size). Their spread doesn't show this error, and how it's shared among the steps is unknown.", "A random 162 steps were searched again on PET-MAD alone, about three times as hard and from another seed. In rev-vdW-DF2 its top was over 0.1 eV lower (about 14% of a typical barrier) in 24, and that much higher in 11. Only 10 of the lower ones were converged saddles that lead to the products, and those were at most 0.5 eV lower.", "As a test of the program alone, VASP made r²SCAN+rVV10 single points on the same structures for 1099 steps of smaller fragments without spin. Its barriers differed from our DFT code's by a mean 0.004 eV (0.6% of their mean size), and by at most 0.03."], "outcome": "The top is a saddle that was converged on DFT's forces, with a negative curvature along its mode. DFT relaxations from its two sides gave the structures before and after it. Those could stop at 0.05 eV/Å, so either may be a shelf and no true minimum.", "top_above_the_reactants_eV": {"rev-vdW-DF2": 0.9, "r²SCAN+rVV10": 0.92, "optB88-vdW": 0.94, "RPBE": 1.05, "range": "0.15 eV, 16% of their mean size (0.04 eV without RPBE)"}, "reaction_energy_eV": {"rev-vdW-DF2": -1.46, "r²SCAN+rVV10": -1.66, "optB88-vdW": -1.33, "RPBE": -1.06, "range": "0.60 eV, 44% of their mean size (0.33 eV without RPBE)", "signs": "agree"}, "rates": {"about": "By transition-state theory, at kT/h over the highest in free energy of the top and the two sides, with no tunnelling, diffusion or count of equivalent paths. Where two fragments meet, a constant is per site, and is to be multiplied by both coverages. The adsorbate's atoms vibrate harmonically on a rigid slab, with imaginary modes and those under 50 cm⁻¹ raised to that, which understates the entropy of what is loosely bound.", "°C": [200, 300, 400], "forward": {"rev-vdW-DF2_zero_point_change_to_the_top_eV": -0.14, "rev-vdW-DF2_prefactor_over_the_top_at_300_°C_per_s": "1.2e+12", "log10_rate_constant_per_s": {"rev-vdW-DF2": [3.9, 5.4, 6.4], "r²SCAN+rVV10": [3.8, 5.3, 6.3], "optB88-vdW": [3.6, 5.1, 6.2], "RPBE": [2.4, 4.1, 5.3], "range": [1.5, 1.3, 1.1], "range_without_RPBE": [0.3, 0.3, 0.2]}}, "backward": {"rev-vdW-DF2_zero_point_change_to_the_top_eV": -0.03, "rev-vdW-DF2_prefactor_over_the_top_at_300_°C_per_s": "1.7e+12", "log10_rate_constant_per_s": {"rev-vdW-DF2": [-12.7, -8.4, -5.3], "r²SCAN+rVV10": [-14.9, -10.2, -6.9], "optB88-vdW": [-11.6, -7.4, -4.5], "RPBE": [-9.9, -6.0, -3.3], "range": [5.0, 4.2, 3.6], "range_without_RPBE": [3.3, 2.8, 2.4]}}}, "in_rev-vdW-DF2": {"apart": {"Rh(C2H4)2(acac)*": "Rh to 2 Rh; C to 1 Rh (×3); H to 1 Rh; O to 1 Rh (×2)", "O*": "O to 2 Rh", "Rh(CH3C(O)CHC(CH2)O)(C2H4)2*": "Rh to 5 Rh; C to 1 Rh (×4); C to 2 Rh; H to 1 Rh; O to 1 Rh (×2)", "OH*": "O to 2 Rh"}, "along_the_path": {"before": {"eV_against_the_top_on_the_structures_mesh": -0.99, "parting_C23–H24_Å": 1.1, "forming_H24–O28_Å": 2.62, "bonded": "Rh to 2 Rh; C to 1 Rh (×3); H to 1 Rh; O to 1 Rh (×2); O to 2 Rh"}, "top": {"eV_against_the_top_on_the_structures_mesh": 0.0, "parting_C23–H24_Å": 1.41, "forming_H24–O28_Å": 1.26, "bonded": "Rh to 2 Rh; C to 1 Rh (×3); H to 1 Rh; O to 1 Rh (×2); O to 2 Rh"}, "after": {"eV_against_the_top_on_the_structures_mesh": -0.74, "parting_C23–H24_Å": 2.53, "forming_H24–O28_Å": 0.98, "bonded": "Rh to 2 Rh; C to 1 Rh (×3); H to 1 Rh; O to 1 Rh (×2); O to 2 Rh"}}, "at_the_top": {"bonds_to_the_slab_Å": {"Rh1–Rh(s)": [2.74, 2.82], "C11–Rh(s)": [2.3], "H13–Rh(s)": [1.84], "C18–Rh(s)": [2.16], "O19–Rh(s)": [2.1], "C20–Rh(s)": [2.18], "O27–Rh(s)": [2.17], "O28–Rh(s)": [1.97, 2.0]}, "own_bonds_Å": {"Rh1–C2": 2.11, "Rh1–C5": 2.15, "C2–C5": 1.42, "Rh1–C8": 2.08, "Rh1–C11": 2.19, "C8–C11": 1.42, "C11–H13": 1.16, "C14–C18": 1.51, "Rh1–O19": 2.21, "C18–O19": 1.35, "C18–C20": 1.45, "C20–C22": 1.46, "C22–C23": 1.43, "Rh1–O27": 2.14, "C22–O27": 1.33, "H24–O28": 1.26}, "bader_charge_e": -0.93, "bader_charges_e": {"Rh1": 0.64, "C2": -0.1, "C5": -0.08, "C8": -0.06, "C11": -0.18, "C14": 0.03, "C18": 0.53, "O19": -1.02, "C20": -0.1, "C22": 0.62, "C23": -0.15, "O27": -1.06, "O28": -0.87}, "work_function_eV": {"clean": 5.14, "with_it": 4.44}, "d_band_centre_of_the_bonded_atoms_when_clean_eV": -1.68, "largest_move_of_a_slab_atom_Å": 0.15, "wavenumbers_cm-1": "1580i 52 66 82 82 101 125 147 150 163 173 189 202 207 223 237 247 282 296 322 336 356 370 377 403 422 470 490 512 524 546 612 634 673 685 712 784 811 818 864 882 893 900 931 941 960 982 987 993 1003 1055 1117 1173 1180 1185 1210 1233 1243 1266 1296 1300 1348 1373 1384 1410 1411 1424 1442 1445 1472 2282 2918 2956 2980 2992 3012 3028 3040 3042 3047 3060 3076 3099 3121", "structure_Å": "Rh1 0.00 0.00 2.00; C2 -2.02 0.50 2.35; H3 -2.18 1.57 2.49; H4 -2.63 0.06 1.56; C5 -1.57 -0.31 3.43; H6 -1.81 -1.37 3.43; H7 -1.38 0.12 4.41; C8 0.76 1.34 3.40; H9 1.76 0.98 3.66; H10 0.10 1.51 4.25; C11 0.56 2.10 2.22; H12 -0.30 2.78 2.19; H13 1.57 2.56 1.86; C14 3.70 -2.42 2.75; H15 3.64 -2.15 3.82; H16 4.47 -1.79 2.29; H17 4.00 -3.47 2.65; C18 2.36 -2.15 2.09; O19 2.04 -0.84 2.07; C20 1.38 -3.22 2.02; H21 1.69 -4.16 2.48; C22 -0.07 -3.06 1.94; C23 -0.97 -4.04 2.45; H24 -1.87 -4.75 1.62; H25 -0.52 -4.83 3.05; H26 -1.86 -3.58 2.91; O27 -0.61 -1.96 1.40; O28 -2.94 -5.29 1.26; Rh(s) -0.55 0.63 -0.69; Rh(s) 1.91 -0.27 0.06; Rh(s) 1.29 2.38 0.06; Rh(s) 2.33 -2.94 0.08; Rh(s) -0.04 -2.01 -0.69; Rh(s) -3.42 -6.85 0.09; Rh(s) -4.03 -4.16 0.06"}}, "notes": ["Whatever has over nine atoms other than H is in a wider cell than the rest. Each energy is taken against its own cell's clean slab."], "run_times": ["a search for a fragment's poses with the learned potential PET-MAD (147 atoms): 2,095 s on 16 vCPUs (AMD EPYC).", "a search for a step's saddles with the learned potential PET-MAD (148 atoms): 2,945 s on 16 vCPUs (AMD EPYC).", "rev-vdW-DF2 search for a saddle and its ends in our DFT code, with the learned potential PET-MAD choosing the steps, 2 runs (148 atoms): 2,270 to 3,649 s each on 16 vCPUs (AMD EPYC).", "rev-vdW-DF2 relaxation of a slab in our DFT code (120 atoms): 124 s on 16 vCPUs (AMD EPYC).", "rev-vdW-DF2 single point on a slab in our DFT code, with a search for lower electronic states, 3 runs (120 to 148 atoms): 92 to 717 s each on 16 vCPUs (AMD EPYC).", "r²SCAN+rVV10 single point on a slab in our DFT code, with a search for lower electronic states, 2 runs (120 to 148 atoms): 231 to 390 s each on 16 vCPUs (AMD EPYC).", "optB88-vdW single point on a slab in our DFT code, with a search for lower electronic states, 2 runs (120 to 148 atoms): 150 to 152 s each on 16 vCPUs (AMD EPYC).", "RPBE single point on a slab in our DFT code, with a search for lower electronic states, 2 runs (120 to 148 atoms): 76 to 144 s each on 16 vCPUs (AMD EPYC).", "searches for saddles and their ends with a learned potential, and not DFT (148 atoms): 9 s on one shared H100.", "rev-vdW-DF2 force constants of an adsorbate by finite differences in our DFT code, 5 runs (148 atoms): 1,898 to 2,864 s each on 16 vCPUs (AMD EPYC)."]}